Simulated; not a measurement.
{"formula": "ScCu6Au6", "space_group": "Immm", "property": "optical response and colour of a metal", "method": {"name": "r²SCAN", "program": "dft", "known_error": "In our tests on 21 metals, its reflectance near 633 nm missed the measured one by 4 percentage points in the median, but by 19 to 28 in copper, TiN and AuAl₂, and in an earlier test by 38 in VN."}, "notes": ["The spectrum is that of independent particles, without local fields or spin–orbit coupling. The free electrons' damping isn't calculated, but taken as 0.1 eV. The transitions between bands are smeared by 0.1 eV, and their lifetimes, which would smooth peaks and dips, are left out.", "A reflectance is a flat surface's at normal incidence, and the colour is that of its mirror reflection in daylight. They and ε are means over polarisations. The film is free-standing and has that mean ε, and the sunlight is AM1.5G. The sphere is far smaller than the wavelength, and a value for a range is a mean over photon energy.", "r²SCAN puts the filled d bands of Cu and Au too high, so any transitions from them begin too low, in a true metal by some tenths of an eV.", "The lowest plasmon is taken as the first energy at which ε₁ rises through zero with an ε₂ under 2, or under 5 if that zero is sharp."], "structure": {"cell": {"a": 5.063, "b": 8.817, "c": 8.857}, "sites": [["Sc", "2a", 0, 0, 0], ["Cu", "4j", 0.5, 0, 0.2431], ["Cu", "8k", 0.25, 0.25, 0.25], ["Au", "4g", 0, 0.3359, 0], ["Au", "4h", 0, 0.3272, 0.5], ["Au", "4i", 0, 0, 0.3315]], "relaxed_in": "r²SCAN", "starting_structure": "a calculated one from the Alexandria database"}, "values": {"unscreened_plasma_energy_of_free_electrons_eV": 5.23, "least_unscreened_plasma_energy_over_polarisations_eV": 4.58, "polarisation_of_plasmon_and_onset": "along b", "lowest_plasmon_eV": null, "interband_onset_eV": null, "reflectance_percent": {"450 nm": 59, "550 nm": 57, "633 nm": 64, "650 nm": 65}, "permittivity_at_633_nm": {"ε1": -8.0, "ε2": 14}, "interband_ε2": {"0.5 eV": 163, "0.75 eV": 75, "1 eV": 39, "1.25 eV": 20, "1.5 eV": 14, "2 eV": 14, "3 eV": 11, "5 eV": 4.8}, "plasmonic_quality_−ε1/ε2_at_633_nm": 0.55, "colour_CIELAB": {"L*": 81, "a*": 4, "b*": 0, "C*": 4}, "sunlight_absorbed_by_an_opaque_piece_percent": 28, "daylight_through_a_10_nm_film_percent": 28, "width_of_hyperbolic_range_eV": 0.0, "absorption_of_a_small_sphere_in_water_um2_per_um3": {"400 to 700 nm": 19, "700 to 1350 nm": 3.4}, "mean_interband_ε2_from_800_to_2500_nm": 52}, "ground_state": {"method": "r²SCAN", "program": "dft", "energy_above_hull_meV_per_atom": 35, "magnetic_order": "none"}, "notes_on_the_results": {"notes": ["The free electrons' plasma energy is 5.23 eV (4.6 along a, 5.6 along b and 5.4 along c). The plasmon is given for light polarised along b, where the crystal conducts best. That polarisation's ε₁ first rises through zero at 7.85 eV, but with an ε₂ of 2.9 that is too damped to count as a plasmon. With such a loss a zero counts only if its width is under a fifth of its energy, and this one's width is more than that energy. That polarisation has no plasmon up to 23 eV.", "For light polarised along b, the ε₂ of the transitions between bands is already over 1 at 0.3 eV, the lowest energy that is looked at, so no onset is given.", "At 633 nm, depending on the polarisation, it reflects 62% along a, 62% along b and 66% along c, a contrast of 4 points.", "The absorption of a small sphere of it in water has no strong, clear peak between 0.5 and 5 eV, but rises to 102 μm² per μm³ by 5 eV. The sphere's plasmon needs ε₁ near −3.5 and a small ε₂.", "From 7.09 eV to 7.24 eV, ε₁ is negative for one polarisation and positive for another, and that is the widest of several such stretches. But to count as hyperbolic it has to be larger in size than ε₂ in both, and no such range is 0.05 eV wide. Within that stretch it comes nearest at 7.16 eV, where ε is −0.89 + 3.3i along a, −0.26 + 3.3i along b and 0.03 + 3.6i along c."]}, "run_times": {"this_property": ["r²SCAN single point with independent-particle optics (13 atoms, 320 k-points, 80-point k-mesh for the optics, 187 bands, k·p interpolation between the k-points): 1.9 min on 4 vCPUs (AMD EPYC)."]}}